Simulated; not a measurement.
{"formula": "LuSF", "space_group": "R-3m", "property": "effective masses", "method": {"name": "r²SCAN without spin–orbit coupling or phonons, as the bare bands' conductivity masses, averaged over each edge's carriers at 300 K", "program": "The DFT code and BoltzTraP2 26.3.1", "known_error": "In our tests against HSE06 with spin–orbit coupling, r²SCAN's mean masses were 8% off for the electrons of 12 semiconductors and 13% off for the holes of nine, which were mostly too light."}, "notes": ["A carrier's mass is the harmonic mean over directions.", "The distance to the next band is the least at one k-point, among the states within 0.1 eV of the edge.", "Spin–orbit coupling on its heavy atoms can change the masses markedly.", "Spin–orbit coupling splits a degenerate valence top, and can make the holes' density-of-states mass lighter.", "r²SCAN puts lutetium's filled 4f level too high, so it may form the valence top here or mix into it, where a real crystal's doesn't.", "Coordinates of k are in the reciprocal axes of the conventional cell.", "The remaining notes are on the crystal's structure and ground state.", "A real form can lie above another if it is made at high pressure or temperature. DFT can also misrank two forms, as r²SCAN puts rutile above anatase, and hcp Co above bcc.", "The gap in r²SCAN is typically 20 to 30% too narrow, by our tests."], "caution": "The crystal's structure or ground state is in some doubt; see the notes after the results.", "structure": {"cell": {"a": 3.913, "c": 24.841}, "sites": [["Lu", "3a", 0, 0, 0], ["Lu", "3b", 0, 0, 0.5], ["S", "6c", 0, 0, 0.1088], ["F", "6c", 0, 0, 0.3189]], "relaxed_in": "r²SCAN", "starting_structure": "a measured one from the Crystallography Open Database"}, "values": {"electron_mass_mₑ": 0.57, "electron_masses_by_direction_mₑ": {"in the ab plane": 0.54, "along c": 0.66}, "electron_density_of_states_mass_mₑ": 1.4, "effective_density_of_conduction_states_at_300_K_per_cm3": 4.1e+19, "conduction_bottom_at": "zone-boundary point k = (0, 0.5, 1)", "distance_to_the_next_conduction_band_eV": 2.04, "hole_mass_mₑ": 0.8, "hole_masses_by_direction_mₑ": {"in the ab plane": 0.61, "along c": 2.0}, "hole_density_of_states_mass_mₑ": 1.4, "effective_density_of_valence_states_at_300_K_per_cm3": 4.1e+19, "valence_top_at": "Γ", "distance_to_the_next_valence_band_eV": 0.0}, "ground_state": {"method": "r²SCAN", "program": "dft", "energy_above_hull_meV_per_atom": 22, "magnetic_order": "none"}, "notes_on_the_results": {"notes": ["Two bands meet at the valence top.", "The remaining notes are on the crystal's structure and ground state.", "The crystal lies 22 meV per atom above another structure of this formula, one from our own calculations in space group Pnma."]}, "run_times": {"this_property": ["r²SCAN single point with band energies, 6 runs (6 atoms, 100 k-points): from 9 s (bands at 66 k-points) to 18 s (bands at 251 k-points) on 4 vCPUs (AMD EPYC), summing to 88 s.", "BoltzTraP2, band interpolation and Boltzmann transport (6 atoms, 3 bands, 696 irreducible k-points): 42 s on 4 vCPUs (AMD EPYC).", "Together these used 8.7 vCPU-minutes."]}}